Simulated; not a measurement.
{"formula": "Rb3Sr2NpSe6", "space_group": "C2/m", "property": "refractive index and optical absorption", "method": {"name": "r²SCAN+rVV10 by independent particles, moved to HSE06's gap, without excitons, local fields, phonons or spin–orbit coupling", "program": "dft", "known_error": "We have no test on magnets, and in our tests on 54 other crystals with direct gaps over 1.2 eV, it missed the refractive index measured below the gap by 3% on average."}, "notes": ["In a magnet one shift for all transitions is crude, and those within an ion's own shell, which colour many such crystals, are missing. With Np, spin–orbit coupling could lower the edge by anything from almost nothing to about 1.2 eV, and no value from this spectrum is corrected for that. If p, d or f levels of Np form a band edge, spin–orbit coupling mixes them, which can brighten a weak or forbidden transition, though not one that parity forbids, and can shrink the spread between polarisations. r²SCAN+rVV10 misplaces the f levels of Np, so the transitions from or to them are unreliable.", "Spin–orbit coupling, which is left out, splits a partly filled f shell, and may change the gap and this spectrum markedly.", "The onsets share the error of HSE06's gap. We have no test on such magnets, and in our tests on four magnetic dioxides of actinides HSE06 missed the measured gap by 0.3 eV on average.", "The remaining notes are on the crystal's structure and ground state.", "A partly filled 5f shell has several states in r²SCAN, and a calculation can end in one that is up to 0.1 eV per atom above the lowest, with another gap and another ranking of the magnetic orders.", "The ground state's moments on neptunium are the spins alone, without the orbital moments that spin–orbit coupling brings. The real moments on neptunium, and their order, may be quite different, or they may vanish.", "r²SCAN puts the filled 5f levels of neptunium too high and the empty ones too low, so the real gap may be much wider than r²SCAN's.", "With spin–orbit coupling a gap in r²SCAN+rVV10 is usually too narrow, so it needn't be nearer the real one than the gap without.", "r²SCAN+rVV10 can choose the wrong magnetic order, or give one to a crystal that really has none."], "caution": "The crystal's structure or ground state is in some doubt; see the notes after the results.", "values": {"refractive_index_at_long_wavelengths": 2.3, "electronic_permittivity": 5.3, "refractive_index_at_589_nm": 2.54, "refractive_index_at_589_nm_by_polarisation": {"at 14° from a": 2.47, "at 32° from c": 2.48, "along b": 2.66}, "birefringence_at_long_wavelengths": 0.112, "birefringence_at_589_nm": 0.189, "abbe_number": null, "onset_of_direct_absorption_at_1_per_μm_eV": 1.64, "onset_above_band_gap_eV": 0.32, "onset_of_direct_absorption_at_10_per_μm_eV": 1.94, "direct_absorption_at_589_nm_per_μm": 13, "efficiency_of_an_ideal_solar_cell_0.5_μm_thick_by_direct_absorption_percent": 24.5}, "structure": {"cell": {"a": 7.591, "b": 13.131, "c": 8.284, "beta": 107.79}, "sites": [["Rb", "2a", 0, 0, 0], ["Rb", "4g", 0, 0.3255, 0], ["Sr", "4h", 0, 0.1659, 0.5], ["Np", "2d", 0, 0.5, 0.5], ["Se", "4i", 0.269, 0, 0.7051], ["Se", "8j", 0.2185, 0.3488, 0.7027]], "relaxed_in": "r²SCAN+rVV10", "starting_structure": "a calculated one from the Alexandria database"}, "ground_state": {"method": "r²SCAN+rVV10", "program": "dft", "energy_above_hull_meV_per_atom": 25, "magnetic_order": "antiferromagnetic"}, "notes_on_the_results": {"notes": ["Every transition is moved up by 0.66 eV, which makes the least direct gap 1.34 eV, as in HSE06. The band gap in HSE06 is 1.32 eV, and without phonons nothing is absorbed between the two.", "The transition across r²SCAN+rVV10's least direct gap is forbidden or nearly so: its Kane energy 2|p|²/m is under 0.01 eV. The first transition at that point whose mean Kane energy is 1 eV or more lies 2.70 eV higher.", "Some polarisation reaches 1 per μm at 1.62 eV, and at 1.75 eV all of them do, a spread of 0.13 eV. The first polarisation lies at 48° from c and the last at 25° from a, 85° apart.", "Up to 8 eV, the mean ε₂, smoothed by 0.1 eV, has peaks of 3.2 at 2.2 eV, 3.5 at 3.3 eV, 2.9 at 4.0 eV and 4.7 at 5.5 eV.", "Light of 589 nm lies above the direct gap, so the index there is the real part of a complex one, which we haven't tested and which can change fast with the wavelength. The mean index doesn't rise from 656 nm to 486, where it is 2.83 and 2.26, so it has no Abbe number.", "Sunlight (AM1.5G) offers 35.5 mA/cm² above the band gap of 1.32 eV, of which a film 500 nm thick on a mirror, with no reflection at its front, absorbs 26.3. With only the radiative loss of a perfect absorber with that gap, a film's efficiency would be 24.5%.", "The remaining notes are on the crystal's structure and ground state.", "The ground state's band edges weren't searched for again with spin–orbit coupling, so its gap with that may be too wide."]}, "run_times": {"this_property": ["HSE06 single point with band energies, 2 runs (24 atoms, 8 k-points, bands at 3 k-points, spin-polarised): 12 to 13 min each on 32 vCPUs.", "PBEsol+U single point, 2 runs (24 atoms, 4 k-points, spin-polarised): 40 to 65 s each on 4 vCPUs (Intel Xeon).", "PBEsol+U search for the lowest filling of the orbitals (24 atoms, 4 k-points, spin-polarised, light settings): 7.7 min on 4 vCPUs (Intel Xeon).", "r²SCAN+rVV10 single point with independent-particle optics, 2 runs (24 atoms, 60 k-points, spin-polarised): 2.1 min (1 k-point for the optics, 83 empty bands) and 97 min (179 empty bands, k·p interpolation between the k-points) on 16 vCPUs (Intel Xeon).", "Together these used 40 vCPU-hours."]}}